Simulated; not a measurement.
{"formula": "SrTa2O3(PO4)2", "space_group": "R-3m", "property": "relaxed structure and formation energy", "method": {"name": "r²SCAN", "program": "dft", "known_error": "On oxides and halides in our tests, it missed measured formation enthalpies by 0.07 eV per atom and volumes by 1% on average. Its competing phases and elements may have used one too. Put on one zero, their energies agreed within 0.13 meV per atom in nine of ten, but about one magnetic run in fifty ended in another state."}, "notes": ["A learned potential took the relaxation's first steps, and DFT finished it. No distortion of lower symmetry was looked for, except any that an order of spins or orbitals brings, so the crystal may be unstable against one.", "The values with spin–orbit coupling rest on a further run, with no atom moved. All the others leave it out.", "The hull is built from a list of measured and predicted phases of these elements, in the same method. Most of those were relaxed by a learned potential and then loosely by DFT, which in a few left the potential's cell as it was.", "In our tests the cohesive energies of 22 transition metals missed by 0.4 eV per atom on average, and a compound carries its elements' errors in proportion.", "A label such as O1 counts that element's sites, in the structure's order.", "Our list of phases has no other structure of this formula, so none was compared.", "In a wide-gap oxide of Ti, V, Nb, Ta, Mo or W, the gap in r²SCAN is typically 0 to 15% below the measured edge of absorption, by our tests."], "values": {"formation_energy_eV_per_atom": -2.92, "energy_above_hull_meV_per_atom": 32, "cohesive_energy_eV_per_atom": 6.4, "band_gap_eV": 3.17, "gap_is_direct": true, "least_direct_gap_eV": 3.17, "density_g_per_cm3": 5.12, "volume_Å3_per_atom": 13.92, "magnetic_order": "none", "formation_energy_with_spin_orbit_eV_per_atom": -2.917, "band_gap_with_spin_orbit_eV": 3.08, "least_direct_gap_with_spin_orbit_eV": 3.08, "dimensions_of_bonding": 3, "is_polar": false, "nearest_neighbours_Å": {"P–O": 1.5, "Ta–O": 1.88, "Sr–O": 2.73}, "neighbours": {"Sr": "12 O (6 at 2.73 and 6 at 3.05 Å)", "Ta": "6 O (3 at 1.88 and 3 at 2.06 Å) [TaO₆ octahedron, angles 84 to 93°]", "P": "4 O (1 at 1.50 and 3 at 1.55 Å)", "O1": "1 P at 1.50 Å and 3 Sr at 3.05 Å", "O2": "2 Ta at 1.88 Å (180° apart)", "O3": "1 P at 1.55 Å, 1 Ta at 2.06 Å (P–O–Ta 161°) and 1 Sr at 2.73 Å"}, "shortest_distances_of_other_pairs_Å": {"Sr–Ta": 3.54, "Ta–Ta": 3.75}, "lowest_mixture_of_other_formulas": [{"formula": "TaO(PO4)", "space_group": "Pnma", "share_of_atoms": 0.525, "formation_energy_eV_per_atom": -2.812, "structure_is_from": "the Materials Project"}, {"formula": "Sr2P2O7", "space_group": "Pnma", "share_of_atoms": 0.275, "formation_energy_eV_per_atom": -3.023, "structure_is_from": "the Materials Project"}, {"formula": "SrTa4O11", "space_group": "P6_322", "share_of_atoms": 0.2, "formation_energy_eV_per_atom": -3.221, "structure_is_from": "the Materials Project"}], "energy_above_that_mixture_meV_per_atom": 32}, "structure": {"cell": {"a": 5.268, "c": 27.808}, "sites": [["Sr", "3a", 0, 0, 0], ["Ta", "6c", 0, 0, 0.1272], ["P", "6c", 0, 0, 0.3937], ["O", "6c", 0, 0, 0.3398], ["O", "9d", 0.5, 0, 0.5], ["O", "18h", 0.1594, 0.8406, 0.5866]], "relaxed_in": "r²SCAN", "before_relaxation": {"source": "a calculated one, made by putting other elements into a structure from the Materials Project or the Crystallography Open Database and relaxing it with the learned potential PET-OMat", "space_group": "R-3m", "cell": {"a": 5.319, "c": 28.194}, "sites": [["Sr", "3a", 0, 0, 0], ["Ta", "6c", 0, 0, 0.1275], ["P", "6c", 0, 0, 0.3946], ["O", "6c", 0, 0, 0.341], ["O", "9d", 0.5, 0, 0.5], ["O", "18h", 0.1595, 0.8405, 0.586]]}}, "notes_on_the_results": {"notes": ["Through its 12 O, Sr shares faces with 2 Ta, and edges with 6 Sr and 6 P. Through its 6 O, Ta shares a face with 1 Sr, and corners with 3 Ta (Ta–O–Ta 180°) and 3 P. Through its 4 O, P shares edges with 3 Sr, and corners with 3 Ta.", "The formation energy is relative to fcc Sr (ferromagnetic in r²SCAN, unlike the real metal; the moments lower that metal by about 8 meV per Sr atom), bcc Ta, black P (measured enthalpies usually start from red P or else from white P, which lies higher) and O₂ molecules.", "No moments survive from a start with parallel spins.", "The band gap is direct, at Γ."]}, "run_times": {"relaxation_and_ground_state": ["The learned potential PET-MAD, first guess at the structure, which DFT may not use (16 atoms): 11 s on 4 vCPUs (AMD EPYC).", "r²SCAN single point, 3 runs (16 atoms): from 6 s (32 k-points) to 13 s (196 k-points) on 4 vCPUs (AMD EPYC), summing to 29 s.", "r²SCAN relaxation (16 atoms, 49 k-points, 4 steps): 11 s on 4 vCPUs (AMD EPYC).", "r²SCAN single point with band energies, 2 runs (16 atoms, 49 k-points): 10 s (bands at 8 k-points) and 12 s (bands at 35 k-points) on 4 vCPUs (AMD EPYC).", "r²SCAN+SOC single point with band energies (16 atoms, 32 k-points, bands at 7 k-points): 10 s on 16 vCPUs (AMD EPYC).", "Together these used 7.5 vCPU-minutes."]}}